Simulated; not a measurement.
{"formula": "CaPdSi2", "space_group": "Cmcm", "property": "orbital make-up of the electronic states", "method": {"name": "r²SCAN, with Löwdin's projections of the states", "program": "our DFT code", "known_error": "In our tests on 61 crystals, our DFT code and VASP agreed within 0.05 eV on a centre and 1 point on a share nine times in ten, but another choice of orbitals often changes a share by 10 to 60% of itself, and typically moves a centre by 0.1 eV, or by 0.3 for an early metal's d and 0.7 for a metal's p."}, "notes": ["Our DFT code projects the states on free atoms' orbitals, made orthogonal by Löwdin's method, and our own script averages over energy, so counts and shares are approximate.", "A shell's centre is the mean energy of the middle 80% of its filled states, over all its element's atoms, and its marks are the means around their 10% and 90% points. Its count includes its share of the bonds, so a formally empty shell has one too.", "Energies are from the Fermi level, and states are counted down to −12 eV, or −17 for Si 3p. A shell may have gaps between its marks, so its centre is a mean and needn't be a level. Weight in a distant band can pull a mark far out, and the centre too.", "Densities of states are of both spins, and are converged to about 5%, except beside narrow peaks and in dips. Those at the Fermi level are averaged over about 0.1 eV, so beside a steep edge they take in its tail.", "The rest of the states lies in shells that aren't named, such as most elements' outer s, or in no orbital, as between the atoms. Most metals' empty p shells aren't projected on, so their neighbours' counts and shares take in part of that weight.", "The empty d shell of Ca is projected on for the shares, and not for the counts.", "The d shell of Ca is wide enough to take in part of the neighbours' states, so its weight at the Fermi level can be too high."], "caution": "The crystal's structure or ground state is in some doubt; see the notes after the results.", "structure": {"cell": {"a": 4.203, "b": 17.863, "c": 3.949}, "sites": [["Ca", "4c", 0, 0.1041, 0.25], ["Pd", "4c", 0, 0.3268, 0.25], ["Si", "4c", 0, 0.4628, 0.25], ["Si", "4c", 0, 0.7524, 0.25]], "relaxed_in": "r²SCAN", "starting_structure": "a calculated one from the Open Quantum Materials Database"}, "values": {"filled_shells": {"Pd 4d": {"electrons_per_atom": 9.3, "centre_eV": -4.26, "lower_mark_eV": -6.0, "upper_mark_eV": -2.4}, "Si 3p": {"electrons_per_atom": 3.1, "centre_eV": -3.35, "lower_mark_eV": -7.3, "upper_mark_eV": -0.7}}, "states_at_the_fermi_level_per_eV_per_atom": 0.33, "mean_states_per_eV_per_atom_in_ranges_from_the_fermi_level": {"−1.5 to 0 eV": 0.41, "−0.3 to 0 eV": 0.37, "0 to 0.3 eV": 0.31, "0 to 1.5 eV": 0.31}, "shares_at_the_fermi_level_percent": {"Si 3p": 50, "Ca 3d": 20, "Pd 4d": 16, "the rest": 14}, "states_at_the_fermi_level_per_eV_per_atom_of_its_element": {"Ca 3d": 0.26, "Pd 4d": 0.21, "Si 3p": 0.33}}, "ground_state": {"method": "r²SCAN", "program": "our DFT code", "energy_above_hull_meV_per_atom": 43, "magnetic_order": "none"}, "notes_on_the_results": {"notes": ["Within 1.5 eV of the Fermi level the density of states, per eV and atom and averaged over about 0.1 eV, is highest (0.46) at −0.45 eV. Within 1.5 eV of the Fermi level it is lowest (0.23) at +1.15 eV.", "The remaining notes are on the crystal's structure and ground state.", "Learned potentials relaxed some other structures of this formula and put them higher, and DFT didn't calculate them, so one may still be lower."]}, "run_times": {"this_property": ["Our DFT code, r²SCAN single point with density of states, 2 runs (8 atoms, 9×9×9 k-mesh, 4,352-point k-mesh for the density of states): 23 s each on 16 vCPUs (AMD EPYC).", "Of these, the runs added for the analysis of the shells (methods run: r²SCAN) used 6.1 vCPU-minutes.", "Of these, the runs added for the analysis of the Fermi level (methods run: r²SCAN) used 6.1 vCPU-minutes.", "A calculation may also rest on runs that weren't added for it."]}}